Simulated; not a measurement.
{"formula": "CaPd(CO3)2", "space_group": "R-3", "property": "relaxed structure and formation energy", "method": {"name": "r²SCAN", "program": "dft", "known_error": "On oxides and halides in our tests, it missed measured formation enthalpies by 0.07 eV per atom and volumes by 1% on average. Its competing phases and elements may have used any of our builds. Put on one zero, their energies agreed within 0.13 meV per atom in nine of ten, but about one magnetic run in fifty ended in another state."}, "notes": ["A learned potential took the relaxation's first steps, and DFT finished it. No distortion of lower symmetry was looked for, except any that an order of spins or orbitals brings, so the crystal may be unstable against one.", "The hull is built from a list of measured and predicted phases of these elements, in the same method. Most of those were relaxed by a learned potential and then loosely by DFT, which in a few left the potential's cell as it was.", "In our tests the cohesive energies of 22 transition metals missed by 0.4 eV per atom on average, and a compound carries its elements' errors in proportion.", "Our list of phases has no other structure of this formula, so none was compared.", "Its gap is called direct or indirect in the zone of the magnetic cell, which is twice as large as the crystal's primitive cell and folds its bands.", "r²SCAN can choose the wrong magnetic order, or give one to a crystal that really has none."], "caution": "Some of these results are doubtful; see the notes after them.", "structure": {"cell": {"a": 4.931, "c": 16.272}, "sites": [["Ca", "3a", 0, 0, 0], ["Pd", "3b", 0, 0, 0.5], ["C", "6c", 0, 0, 0.245], ["O", "18f", 0.0064, 0.2638, 0.2461]], "relaxed_in": "r²SCAN", "before_relaxation": {"source": "a calculated one from the Alexandria database", "space_group": "R-3", "cell": {"a": 4.994, "c": 16.493}, "sites": [["Ca", "3a", 0, 0, 0], ["Pd", "3b", 0, 0, 0.5], ["C", "6c", 0, 0, 0.2453], ["O", "18f", 0.0053, 0.2626, 0.2464]]}}, "values": {"formation_energy_eV_per_atom": -1.698, "energy_above_hull_meV_per_atom": 45, "cohesive_energy_eV_per_atom": 5.54, "band_gap_eV": 1.83, "gap_is_direct": true, "least_direct_gap_eV": 1.83, "density_g_per_cm3": 3.87, "volume_Å3_per_atom": 11.42, "magnetic_order": "antiferromagnetic", "kind_of_order_is_decided_in_this_method": false, "net_moment_μB_per_formula_unit": 0.0, "dimensions_of_bonding": 3, "is_polar": false, "nearest_neighbours_Å": {"C–O": 1.29, "Pd–O": 2.24, "Ca–O": 2.35}, "neighbours": {"Ca": "6 O at 2.35 Å [CaO₆ octahedron]", "Pd": "6 O at 2.24 Å [PdO₆ octahedron]", "C": "3 O at 1.29 Å", "O": "1 C at 1.29 Å, 1 Pd at 2.24 Å and 1 Ca at 2.35 Å"}, "shortest_distances_of_other_pairs_Å": {"Ca–Pd": 3.93}, "lowest_mixture_of_other_formulas": [{"formula": "CaCO3", "space_group": "R-3c", "share_of_atoms": 0.5, "formation_energy_eV_per_atom": -2.433, "structure_is_from": "the Materials Project"}, {"formula": "CO2", "space_group": "Pa-3", "share_of_atoms": 0.3, "formation_energy_eV_per_atom": -1.365, "structure_is_from": "the Materials Project"}, {"formula": "PdO", "space_group": "P4_2/mmc", "share_of_atoms": 0.2, "formation_energy_eV_per_atom": -0.586, "structure_is_from": "the Materials Project"}], "energy_above_that_mixture_meV_per_atom": 45}, "notes_on_the_results": {"notes": ["Through its 6 O, Ca shares corners with 6 Pd and 6 C. Through its 6 O, Pd shares corners with 6 Ca and 6 C. Through its 3 O, C shares corners with 3 Ca and 3 Pd.", "The formation energy is relative to fcc Ca, fcc Pd (ferromagnetic in r²SCAN, unlike the real metal; the moments lower that metal by about 10 meV per Pd atom), graphite and O₂ molecules.", "The magnetic order is undecided, since the lowest states are too close to rank with confidence.", "The gap depends on the order: in r²SCAN and on the same k-points, another state, with a net moment of 2.0 μB per formula unit, has a gap that is 0.11 eV narrower.", "Without a U, the gap in r²SCAN of a compound with moments on an open d shell can be several times too narrow."]}, "run_times": {"relaxation_and_ground_state": ["The learned potential PET-MAD, first guess at the structure, which DFT may not use (10 atoms): 18 s on 4 vCPUs (AMD EPYC).", "r²SCAN single point, 8 runs: from 5 s (10 atoms, 98 k-points, light settings) to 11 s (10 atoms, 256 k-points, spin-polarised, light settings) on 4 vCPUs (AMD EPYC), summing to 66 s.", "r²SCAN single point, 7 runs (spin-polarised): from 6 s (20 atoms, 54 k-points, light settings) to 16 s (40 atoms, 64 k-points, light settings) on 16 vCPUs (AMD EPYC), summing to 70 s.", "r²SCAN relaxation (10 atoms, 81 k-points, spin-polarised, 6 steps): 15 s on 4 vCPUs (AMD EPYC).", "r²SCAN single point with band energies, 2 runs (20 atoms, 256 k-points, spin-polarised): 19 s (bands at 39 k-points) and 20 s (bands at 68 k-points) on 16 vCPUs (AMD EPYC).", "Together these used 36 vCPU-minutes."]}}